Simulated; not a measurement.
{"formula": "SrFeOS", "space_group": "P2_1/m", "property": "Bader charges", "method": {"name": "r²SCAN, with Bader's analysis of the density", "program": "our DFT code", "known_error": "In our tests on over 100 crystals, our DFT code's and VASP's mean charges of an element differed by 0.01 e in the median, and by about 0.3 e at most, in perchlorates, where our DFT code's match a calculation with all the electrons."}, "notes": ["A Bader charge is not an oxidation state: in a salt it's usually smaller, and in an alloy it also counts how the atoms share the space.", "Our own script averages the atoms' charges, and gives any maximum of the density on a bond between two like atoms of a non-metal or metalloid to those atoms.", "The remaining notes are on the crystal's structure and ground state.", "r²SCAN can choose the wrong magnetic order, or give one to a crystal that really has none.", "r²SCAN puts the magnetic metals Cr, Fe and Co too low in energy beside many of their compounds, so this crystal's energy above the hull may be too high."], "caution": "The crystal's structure or ground state is in some doubt; see the notes after the results.", "values": {"mean_charges_e": {"Sr": 1.52, "Fe": 1.26, "O": -1.37, "S": -1.41}, "mean_basin_volumes_Å3": {"Sr": 17.6, "Fe": 11.1, "O": 13.7, "S": 29.2}}, "structure": {"cell": {"a": 3.746, "b": 4.471, "c": 8.614, "beta": 96.86}, "sites": [["Sr", "2e", 0.1865, 0.25, 0.3108], ["Fe", "2e", 0.2647, 0.25, 0.9417], ["O", "2e", 0.7853, 0.25, 0.0307], ["S", "2e", 0.295, 0.25, 0.6641]], "relaxed_in": "r²SCAN", "starting_structure": "a calculated one from the Open Quantum Materials Database"}, "ground_state": {"method": "r²SCAN", "program": "our DFT code", "energy_above_hull_meV_per_atom": 220, "magnetic_order": "antiferromagnetic", "kind_of_order_is_decided_in_this_method": false}, "notes_on_the_results": {"notes": ["The remaining notes are on the crystal's structure and ground state.", "The crystal's relaxation began in space group P4/nmm with 8 atoms in the primitive cell, and didn't keep that symmetry.", "The magnetic order is undecided, since the states that were compared may fill their orbitals differently.", "Against the structure on which the magnetic orders were first compared, the lowest one's relaxation strains the crystal by up to 12.2% and shifts atoms by up to 0.30 Å.", "Without a U, the gap in r²SCAN of a compound with moments on an open d shell can be several times too narrow."]}, "run_times": {"this_property": ["Our DFT code, r²SCAN single point with Bader charges (16 atoms, 140 k-points, spin-polarised): 35 s on 16 vCPUs (AMD EPYC)."]}}